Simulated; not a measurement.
{"formula": "V4W3Fe", "space_group": "P4/mmm", "property": "orbital make-up of the electronic states", "method": {"name": "r²SCAN, with Löwdin's projections of the states", "program": "our DFT code", "known_error": "In our tests on 61 crystals, our DFT code and VASP agreed within 0.05 eV on a centre and 1 point on a share nine times in ten, but another choice of orbitals often changes a share by 10 to 60% of itself, and typically moves a centre by 0.1 eV, or by 0.3 for an early metal's d and 0.7 for a metal's p."}, "notes": ["Our DFT code projects the states on free atoms' orbitals, made orthogonal by Löwdin's method, and our own script averages over energy, so counts and shares are approximate.", "A shell's centre is the mean energy of the middle 80% of its filled states, over all its element's atoms, and its marks are the means around their 10% and 90% points. Its count includes its share of the bonds, so a formally empty shell has one too.", "Energies are from the Fermi level, and states are counted down to −12 eV, or −17 for V 3d and W 5d. A shell may have gaps between its marks, so its centre is a mean and needn't be a level. Weight in a distant band can pull a mark far out, and the centre too.", "Densities of states are of both spins, and are converged to about 5%, except beside narrow peaks and in dips. Those at the Fermi level are averaged over about 0.1 eV, so beside a steep edge they take in its tail.", "The rest of the states lies in shells that aren't named, such as most elements' outer s, or in no orbital, as between the atoms. Most metals' empty p shells aren't projected on, so their neighbours' counts and shares take in part of that weight.", "These states are calculated without spin–orbit coupling, which would split W 5d.", "The remaining notes are on the crystal's structure and ground state.", "r²SCAN puts the magnetic metals Cr, Fe and Co too low in energy beside many of their compounds, so one that has been made can seem unstable, most of all where that element is among its competing phases.", "r²SCAN can give a metal moments that are too large, or that the real one lacks, and can choose the wrong order."], "caution": "The crystal's structure or ground state is in some doubt; see the notes after the results.", "values": {"filled_shells": {"V 3d": {"electrons_per_atom": 3.9, "centre_eV": -1.83, "lower_mark_eV": -3.9, "upper_mark_eV": -0.5}, "W 5d": {"electrons_per_atom": 5.1, "centre_eV": -2.32, "lower_mark_eV": -4.2, "upper_mark_eV": -0.7}, "Fe 3d": {"electrons_per_atom": 6.7, "centre_eV": -2.75, "lower_mark_eV": -4.1, "upper_mark_eV": -1.0}}, "states_at_the_fermi_level_per_eV_per_atom": 0.5, "mean_states_per_eV_per_atom_in_ranges_from_the_fermi_level": {"−1.5 to 0 eV": 1.21, "−0.3 to 0 eV": 0.69, "0 to 0.3 eV": 0.51, "0 to 1.5 eV": 0.79}, "shares_at_the_fermi_level_percent": {"V 3d": 47, "W 5d": 25, "Fe 3d": 7, "the rest": 21}, "states_at_the_fermi_level_per_eV_per_atom_of_its_element": {"V 3d": 0.47, "W 5d": 0.34, "Fe 3d": 0.29}}, "structure": {"cell": {"a": 3.045, "c": 12.094}, "sites": [["V", "2g", 0, 0, 0.128], ["V", "2g", 0, 0, 0.3811], ["W", "1c", 0.5, 0.5, 0], ["W", "2h", 0.5, 0.5, 0.2552], ["Fe", "1d", 0.5, 0.5, 0.5]], "relaxed_in": "r²SCAN", "starting_structure": "a calculated one from the Alexandria database"}, "ground_state": {"method": "r²SCAN", "program": "our DFT code", "energy_above_hull_meV_per_atom": 24, "magnetic_order": "antiferromagnetic", "kind_of_order_is_decided_in_this_method": false}, "notes_on_the_results": {"notes": ["Within 1.5 eV of the Fermi level the density of states, per eV and atom and averaged over about 0.1 eV, is highest (1.62) at −0.85 eV. It stays above half of that from −2.68 to −0.23 eV, which reaches beyond those 1.5 eV. Within 1.5 eV of the Fermi level it is lowest (0.48) at +0.05 eV.", "The remaining notes are on the crystal's structure and ground state.", "The magnetic order is undecided, since the lowest states are too close to rank with confidence."]}, "run_times": {"this_property": ["Our DFT code, r²SCAN single point with density of states (16 atoms, 432 k-points, 1,452-point k-mesh for the density of states, spin-polarised): 58 s on 16 vCPUs (AMD EPYC)."]}}